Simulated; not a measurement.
{"formula": "Ag2Sc2NpS6", "space_group": "C2/m", "property": "a calculation that gave no result", "of": {"calculation": "an absorption spectrum", "settings": {"gap": "HSE06", "wavelength": 589, "thickness": 500}}, "method": {"name": "an absorption spectrum, for the crystal as relaxed in r²SCAN", "program": "dft"}, "notes": ["The remaining notes are on the crystal's structure and ground state.", "A partly filled 5f shell has several states in r²SCAN, and a calculation can end in one that is up to 0.1 eV per atom above the lowest, with another gap and another ranking of the magnetic orders.", "The ground state's moments on neptunium are the spins alone, without the orbital moments that spin–orbit coupling brings. The real moments on neptunium, and their order, may be quite different, or they may vanish.", "With moments on an open 5f shell, the gap in r²SCAN was typically one to two thirds of HSE06's in our tests, both without spin–orbit coupling, which may narrow them.", "r²SCAN can choose the wrong magnetic order, or give one to a crystal that really has none."], "structure": {"cell": {"a": 6.622, "b": 11.575, "c": 6.473, "beta": 100.54}, "sites": [["Ag", "4g", 0, 0.1288, 0], ["Sc", "4h", 0, 0.3346, 0.5], ["Np", "2c", 0, 0, 0.5], ["S", "4i", 0.3026, 0, 0.2756], ["S", "8j", 0.2102, 0.174, 0.722]], "relaxed_in": "r²SCAN", "starting_structure": "a calculated one from the Alexandria database"}, "ground_state": {"method": "r²SCAN", "program": "dft", "energy_above_hull_meV_per_atom": 21, "magnetic_order": "antiferromagnetic"}, "notes_on_the_results": {"notes": ["The electrons settled in another state when the spectrum was calculated."]}, "run_times": {"this_calculation": ["r²SCAN single point with independent-particle optics (22 atoms, 96 k-points, 136 empty bands, k·p interpolation between the k-points, spin-polarised): 50 min on 16 vCPUs (Intel Xeon)."]}}